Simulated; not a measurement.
{"material": "I4₁/amd TiO₂(112) on Fm-3m Pt(100)", "what": "A dielectric film's permittivity, and the inverse capacitance of its ideal interface, calculated in r²SCAN+rVV10", "check_against_measurements": "The interface capacitance from this method failed its check against measurements, so it is only an ideal, abrupt interface's and shouldn't be taken for a real device's. On six measured capacitors it did worse than guessing, being about 60 m²/F too low for two of amorphous Al₂O₃, for which sapphire stood in, and from 7 too low to 9 too high for the others. The permittivities were far better than guessing, but also missed the bars that were set beforehand: the static one through a few crystals with soft modes, and the electronic one narrowly.", "cell": {"method": "Both lattices are from r²SCAN+rVV10 in VASP, and the electrode is strained to fit the film. This is the pair's smallest fit, whose faces needn't be those that would grow. The learned potential PET-MAD, with D3's dispersion, relaxed 32 placings and chose the endings and how the two lie. r²SCAN+rVV10 in our DFT code then relaxed the stack to 0.01 eV/Å, within any symmetry that it nearly had, and with the electrode's last 3 Å held where that potential left it. The DFT runs have no spin. It wasn't searched for unstable modes, and nothing tests whether the two would react.", "film": {"bulk_lattice_lengths_A": [3.785, 3.785, 9.516], "atoms": 60, "thickness_between_outer_atoms_A": 22.4, "plane_at_the_interface_before_relaxing": "2 O"}, "electrode": {"bulk_lattice_lengths_A": [3.935, 3.935, 3.935], "atoms": 20, "thickness_between_outer_atoms_A": 8.2, "plane_at_the_interface_before_relaxing": "4 Pt", "strain_in_the_plane": "−1.9% and −3.8%"}, "shortest_distance_across": "2.00 Å, from the electrode's Pt to the film's O"}, "definitions": "The permittivity is along the film's normal. For a film of thickness t, 1/C per area is t/(ε ε₀) plus this one interface's inverse capacitance, and a capacitor's other interface adds its own. t counts from where the film would begin if all its atoms had the density of its middle, and each Å by which that plane is moved into the film adds 11.29/ε m²/F. A negative value only means that the film acts thinner than t. The added oxide thickness is the same quantity in Å of SiO₂. The electrode's imperfect screening is included. A small part of that, the Fermi level's rise within its bands, was worked out from its levels outside the program. Here t counts from 1.34 Å above the electrode's highest atom. Our DFT code's own output counts t from the input's dielectric_boundary, midway between the two sides, and lacks that small part, so it prints another value.", "with_relaxed_ions": {"method": "r²SCAN+rVV10, on 5×5 k-points with 0.15 eV of Gaussian smearing. A charged sheet over the film draws in 3×10¹² holes per cm², and the values come from a straight line through the potential's change in the film. The ions relax in its field, at 0 K, with the film free along its normal and in shear but clamped in its plane. Constant forces cancel those that the first relaxation left. Electrons were tried first, with frozen ions, and gave no value.", "program": "Our DFT code (PAW, 500 eV)", "known_error": "The permittivity was a median of 4% from measurements at room temperature, on 39 crystals, but four of the five measured above 30 came out 18 to 110% too high. The inverse capacitance failed its check, and in trials on about 40 stacks a thicker film, a tighter relaxation or an electrode's finer k-mesh moved it by up to 0.8 m²/F, but for one that then fell into another structure. Along one direction, this crystal's permittivity was 18% too high in a stack and 28% in the bulk.", "warnings": ["Some of these results are doubtful; see the notes after them."], "errors_from_the_lines_bend_and_any_leak_alone": {"permittivity": 1.0, "inverse_capacitance_m2_per_F": 0.08}, "static_permittivity": 46.8, "inverse_interface_capacitance_m2_per_F": 0.7, "added_oxide_thickness_A": 0.2, "notes_on_the_results": {"warnings": ["The gate stack's results may be inaccurate because the permittivity varies by 2.8% near the middle of the film. Use a thicker film of one material.", "So high a permittivity rests on a soft mode, and is very sensitive to the lattice and the temperature."]}}, "with_frozen_ions": {"method": "r²SCAN+rVV10, on 5×5 k-points with 0.15 eV of Gaussian smearing. A charged sheet over the film draws in 3×10¹² holes per cm², and the values come from a straight line through the potential's change in the film. The ions are frozen. Electrons were tried first, with frozen ions, and gave no value.", "program": "Our DFT code (PAW, 500 eV)", "known_error": "The permittivity was 5% too high on average, against 36 measured crystals. This inverse capacitance wasn't compared with measurements. A k-mesh twice as fine moved it by up to 0.3 m²/F on ten electrodes. VASP repeated it within 0.5 on five of the six stacks that had a value in both codes.", "errors_from_the_lines_bend_and_any_leak_alone": {"permittivity": 0.05, "inverse_capacitance_m2_per_F": 0.2}, "electronic_permittivity": 6.0, "inverse_interface_capacitance_m2_per_F": 0.0, "added_oxide_thickness_A": 0.0}, "bulk_crystal": {"method": "The dielectric response of the film's bulk crystal in r²SCAN+rVV10, along the film's normal, at 0 K and in a fixed cell", "program": "our DFT code", "known_error": "Against measurements, the electronic value was 5% too high on average (41 crystals). The static one was a median of 5% off (43), but up to 60% too high where a mode is soft, and over three times too high in rutile.", "pressure_at_this_lattice_GPa": -1.0, "static_permittivity": 50.9, "electronic_permittivity": 6.07}, "structure": {"about": "As relaxed above. The first 60 atoms are the film's.", "cell_in_the_plane_A": [[5.353, 0.0], [0.0, 5.459]], "symbols": "O O Ti Ti O O O O Ti Ti O O O O Ti Ti O O O O Ti Ti O O O O Ti Ti O O O O Ti Ti O O O O Ti Ti O O O O Ti Ti O O O O Ti Ti O O O O Ti Ti O O Pt Pt Pt Pt Pt Pt Pt Pt Pt Pt Pt Pt Pt Pt Pt Pt Pt Pt Pt Pt", "positions_A": "4.11 2.08 38.51; 5.26 4.81 38.51; 4.22 3.60 37.53; 5.15 0.87 37.53; 0.04 2.76 36.50; 3.98 0.03 36.50; 1.36 0.68 36.30; 2.66 3.41 36.30; 1.43 2.34 35.25; 2.59 5.07 35.25; 2.69 1.35 34.28; 1.33 4.08 34.28; 3.99 4.73 33.89; 0.03 2.00 33.89; 4.06 0.98 32.93; 5.31 3.71 32.93; 5.36 5.45 31.96; 4.01 2.72 31.96; 1.33 3.41 31.58; 2.68 0.68 31.58; 1.36 5.12 30.61; 2.66 2.40 30.61; 2.68 4.13 29.65; 1.33 1.40 29.65; 4.01 2.09 29.26; 5.36 4.82 29.26; 4.03 3.81 28.29; 5.34 1.09 28.29; 5.36 2.82 27.32; 4.01 0.09 27.32; 1.34 0.78 26.94; 2.68 3.51 26.94; 1.35 2.51 25.97; 2.67 5.24 25.97; 2.68 1.51 25.00; 1.33 4.24 25.00; 4.01 4.93 24.61; 5.36 2.20 24.61; 4.03 1.20 23.64; 5.34 3.93 23.64; 5.35 0.19 22.67; 4.02 2.92 22.67; 1.34 3.62 22.29; 2.67 0.89 22.29; 1.36 5.35 21.32; 2.66 2.62 21.32; 2.71 4.35 20.37; 1.31 1.62 20.37; 3.99 2.28 19.95; 0.03 5.01 19.95; 4.05 4.03 19.00; 5.32 1.30 19.00; 5.26 2.97 17.96; 4.10 0.24 17.96; 1.38 1.08 17.71; 2.63 3.80 17.71; 1.41 2.82 16.72; 2.60 0.09 16.72; 2.98 1.84 16.07; 1.04 4.57 16.07; 3.35 2.20 6.00; 4.68 0.83 8.00; 3.36 2.19 10.03; 4.71 0.83 12.10; 3.41 2.32 14.18; 0.67 2.20 6.00; 2.01 0.83 8.00; 0.68 2.20 10.04; 2.02 0.87 12.07; 0.70 2.28 14.12; 3.35 4.93 6.00; 4.68 3.56 8.00; 3.34 4.93 10.04; 4.66 3.56 12.10; 3.32 5.01 14.12; 0.67 4.93 6.00; 2.01 3.56 8.00; 0.66 4.92 10.03; 1.99 3.60 12.07; 0.60 5.05 14.18"}, "run_times": ["structure search with the learned potential PET-MAD and D3 (80 atoms): 125 s on 16 vCPUs (Intel Xeon).", "r²SCAN+rVV10 relaxation of the stack in our DFT code (80 atoms): 319 s on 16 vCPUs (AMD EPYC).", "r²SCAN+rVV10 gating of the stack with frozen ions in our DFT code, 2 runs (80 atoms): 299 to 324 s each on 16 vCPUs (AMD EPYC).", "r²SCAN+rVV10 gating of the stack with relaxed ions in our DFT code (80 atoms): 1,427 s on 16 vCPUs (AMD EPYC).", "r²SCAN+rVV10 dielectric response of the bulk crystal in our DFT code (6 atoms): 31 s on 16 vCPUs (AMD EPYC)."]}